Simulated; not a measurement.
{"material": "amorphous Ti₅₁Zr₂₄Nb₂₀La₅ oxide", "family": "optical oxide films and glasses", "design": {"base": "Ti", "second": "La", "second_percent": 5, "third": "Nb", "third_percent": 20, "fourth": "Zr", "fourth_percent": 24}, "nominal_atomic_percent": {"La": 1.63, "Nb": 6.5, "O": 67.48, "Ti": 16.59, "Zr": 7.8}, "method": "One cell of this glass, which learned potentials quenched from the melt and DFT then relaxed. One cell's values scatter about the glass's. Springs kept the hot anions from pairing. So fast a quench leaves more disorder than a real glass has, and the composition may really crystallise or unmix. VASP then calculated the cells in r²SCAN+rVV10 at one k-point, without spin. A cell counts as relaxed if no force is over 0.15 eV/Å. A learned potential proposes how the ions follow a strain or a field, and directions in which it slides are pinned. That can leave one cell's modulus a fifth too high. The moduli are Voigt's averages, an upper bound. Neighbours are counted within 1.32 times the cation's usual distance to its three nearest anions, and their means are over the cations. The mean bond length averages each kind of bond's median. The formation energy is from the elements' crystals and molecules, whose runs had their own cutoff and k-meshes, with no correction. The electrons' responses are plain r²SCAN's. The spectrum is of independent electrons on a finer mesh, with the empty bands raised by HSE06's shift. Tauc's line is fitted where α is 30,000 to 200,000 per cm, and no gap is given where it ends well below the cells' lowest transitions. The index is at 633 nm, from ε∞ in a finite field, with that spectrum's dispersion.", "check_against_measurements": {"summary": "Against measurements on dense films and bulk glasses of oxides and oxynitrides, this method's mean error, and its root-mean-square error in a change, were: density 1% low and 5% (45 cases); Young's modulus 18% low and 21% (29 cases); index 1% high and 3% (34 cases); dielectric constant κ 3% low and 37% (76 cases); Tauc gap 13% low and 23% (31 cases, and 1 with no value). Over amorphous materials of all sorts, they were 1% high and 2% for 50 bond lengths, and 1% high and 13% for 53 coordination numbers. No formation energy or thermal conductivity was compared.", "properties": {"density": {"bar": "met", "least_change_taken_as_resolved": "12%"}, "Young's modulus": {"bar": "missed, with an error in a change of 21% (23% among films), against a bar of 11% and 64% for predicting no change", "least_change_taken_as_resolved": "26%"}, "refractive index": {"bar": "missed, with an error in a change of 4.1% among films, against a bar of 3.5% and 19% for predicting no change", "least_change_taken_as_resolved": "7%"}, "dielectric constant κ": {"bar": "missed, with an error in a change of 37% (45% among films), against a bar of 15% and 90% for predicting no change", "least_change_taken_as_resolved": "57%"}, "Tauc gap": {"bar": "missed, with an error in a change of 23%, against a bar of 9% and 39% for predicting no change", "least_change_taken_as_resolved": "26%"}, "mean bond length": {"bar": "missed, with an error in a change of 2.7% among films, against a bar of 2% and 22% for predicting no change", "least_change_taken_as_resolved": "4%"}, "mean coordination number": {"bar": "missed, with an error in a change of 13% (15% among films), against a bar of 10% and 69% for predicting no change", "least_change_taken_as_resolved": "17%"}}}, "atoms_in_the_cell": {"La": 1, "Nb": 7, "O": 69, "Ti": 17, "Zr": 8}, "density_g_per_cm3": 4.643, "youngs_modulus_gpa": 110.474, "mean_coordination": 5.97, "mean_bond_length_angstrom": 2.034, "formation_energy_ev_per_atom": -3.289, "static_dielectric_constant": 26.695, "refractive_index": 2.316, "tauc_gap_ev": 4.16, "bulk_modulus_gpa": 97.197, "shear_modulus_gpa": 42.147, "electronic_dielectric_constant": 5.09, "hse06_gap_between_levels_at_gamma_ev": 4.186, "failures": [], "structure_from_the_learned_potential": {"cubic_cell_side_angstrom": 10.715, "positions_angstrom": {"La": [[0.943, 6.2, 1.565]], "Nb": [[10.569, 3.319, 3.105], [10.275, 4.728, 8.144], [0.686, 10.021, 1.11], [4.14, 5.342, 10.637], [8.982, 1.417, 8.309], [2.214, 1.422, 5.607], [1.754, 0.001, 8.278]], "O": [[9.562, 7.182, 0.807], [8.96, 5.419, 6.998], [0.342, 3.728, 1.292], [2.119, 6.981, 7.729], [8.822, 7.546, 3.22], [6.867, 9.337, 2.88], [5.83, 9.307, 8.07], [4.026, 1.223, 1.655], [6.697, 2.282, 5.491], [7.202, 7.748, 1.031], [5.088, 3.676, 3.664], [2.326, 7.25, 3.026], [7.569, 4.641, 4.98], [8.824, 2.712, 3.282], [1.955, 0.05, 4.017], [7.07, 4.163, 8.259], [6.33, 2.934, 0.761], [0.79, 9.035, 8.247], [9.811, 9.005, 5.43], [2.872, 5.967, 5.504], [2.088, 1.918, 7.742], [6.248, 1.266, 3.05], [9.213, 2.708, 6.94], [10.087, 4.135, 4.95], [9.524, 5.256, 2.751], [10.631, 0.815, 9.05], [3.124, 9.555, 9.158], [5.311, 4.85, 6.068], [10.572, 6.147, 9.309], [2.331, 3.298, 10.055], [8.879, 10.489, 3.0], [4.328, 8.056, 6.254], [2.645, 3.257, 5.476], [3.205, 10.654, 6.801], [9.599, 9.682, 0.373], [4.865, 6.707, 4.033], [1.905, 0.556, 10.222], [7.847, 8.271, 9.256], [5.227, 9.56, 0.168], [4.612, 7.06, 0.904], [6.738, 5.859, 2.646], [4.255, 9.139, 3.58], [10.098, 3.282, 9.322], [7.56, 7.096, 5.664], [4.103, 4.139, 1.261], [1.077, 4.464, 7.199], [8.46, 4.727, 0.254], [4.613, 2.392, 7.186], [6.223, 6.737, 7.8], [4.35, 1.424, 9.653], [8.759, 0.884, 5.067], [0.728, 0.349, 6.361], [1.067, 8.374, 10.67], [8.372, 10.545, 7.653], [2.692, 9.917, 1.508], [0.259, 6.489, 5.507], [6.059, 5.501, 10.309], [0.213, 9.209, 2.68], [0.622, 1.966, 4.295], [4.024, 1.237, 4.664], [2.399, 6.167, 10.48], [1.35, 4.635, 3.503], [1.817, 8.624, 5.425], [4.177, 7.22, 9.117], [7.797, 2.03, 9.559], [6.435, 9.948, 5.578], [4.088, 4.593, 8.727], [9.519, 7.846, 7.572], [0.373, 1.122, 1.541]], "Ti": [[7.24, 0.138, 4.004], [3.855, 10.714, 10.714], [8.622, 8.859, 2.035], [5.901, 5.204, 4.154], [3.478, 10.69, 3.078], [2.354, 7.757, 9.313], [8.498, 2.763, 5.172], [0.404, 8.136, 6.422], [7.049, 5.354, 6.941], [3.104, 7.658, 4.491], [5.245, 2.563, 2.065], [7.175, 3.836, 10.095], [4.884, 9.721, 6.627], [4.967, 2.754, 5.525], [8.314, 6.01, 1.535], [1.454, 4.832, 5.317], [3.523, 2.738, 8.712]], "Zr": [[9.858, 8.103, 9.598], [9.117, 6.12, 4.742], [7.701, 8.629, 7.089], [4.071, 6.248, 7.263], [5.991, 7.883, 9.909], [0.726, 2.342, 10.544], [5.594, 7.79, 2.453], [10.482, 10.559, 4.372]]}}, "structure_relaxed_by_dft": {"cubic_cell_side_angstrom": 10.712, "positions_angstrom": {"La": [[0.924, 6.208, 1.581]], "Nb": [[10.573, 3.303, 3.082], [10.219, 4.703, 8.132], [0.704, 10.022, 1.113], [4.151, 5.323, 10.641], [8.977, 1.412, 8.297], [2.221, 1.435, 5.63], [1.736, 10.695, 8.284]], "O": [[9.542, 7.175, 0.785], [8.984, 5.428, 6.916], [0.369, 3.74, 1.282], [2.127, 6.959, 7.752], [8.821, 7.571, 3.199], [6.843, 9.36, 2.83], [5.814, 9.31, 8.05], [4.047, 1.22, 1.66], [6.73, 2.312, 5.587], [7.181, 7.734, 1.022], [5.098, 3.691, 3.687], [2.342, 7.258, 3.02], [7.58, 4.632, 4.953], [8.826, 2.721, 3.254], [1.96, 0.07, 4.022], [7.194, 4.215, 8.291], [6.376, 2.924, 0.806], [0.775, 9.027, 8.237], [9.772, 9.01, 5.434], [2.877, 5.966, 5.513], [2.052, 1.912, 7.751], [6.258, 1.297, 3.102], [9.24, 2.723, 6.944], [10.087, 4.128, 4.922], [9.514, 5.256, 2.733], [10.614, 0.786, 9.051], [3.113, 9.539, 9.184], [5.334, 4.85, 6.083], [10.527, 6.124, 9.293], [2.32, 3.305, 10.033], [8.886, 10.47, 2.991], [4.328, 8.058, 6.257], [2.588, 3.264, 5.468], [3.196, 10.645, 6.83], [9.599, 9.68, 0.384], [4.856, 6.723, 4.038], [1.885, 0.542, 10.231], [7.852, 8.316, 9.251], [5.217, 9.537, 0.181], [4.602, 7.027, 0.915], [6.741, 5.882, 2.655], [4.237, 9.15, 3.614], [10.061, 3.247, 9.327], [7.52, 7.07, 5.649], [4.116, 4.103, 1.264], [1.038, 4.486, 7.204], [8.496, 4.695, 0.268], [4.536, 2.392, 7.148], [6.247, 6.74, 7.819], [4.329, 1.423, 9.65], [8.754, 0.907, 5.045], [0.72, 0.337, 6.362], [1.061, 8.368, 10.67], [8.39, 10.538, 7.606], [2.704, 9.923, 1.512], [0.249, 6.502, 5.462], [6.074, 5.469, 10.332], [0.251, 9.21, 2.686], [0.604, 1.958, 4.314], [4.024, 1.244, 4.682], [2.399, 6.143, 10.49], [1.334, 4.641, 3.502], [1.798, 8.626, 5.428], [4.191, 7.2, 9.13], [7.759, 1.99, 9.536], [6.456, 9.924, 5.567], [4.099, 4.593, 8.712], [9.502, 7.813, 7.559], [0.365, 1.13, 1.554]], "Ti": [[7.25, 0.114, 3.988], [3.855, 10.7, 0.008], [8.602, 8.868, 1.997], [5.907, 5.239, 4.16], [3.485, 10.708, 3.092], [2.366, 7.729, 9.331], [8.531, 2.783, 5.172], [0.368, 8.136, 6.406], [7.073, 5.376, 6.926], [3.096, 7.666, 4.504], [5.251, 2.576, 2.08], [7.216, 3.807, 10.106], [4.881, 9.728, 6.611], [5.02, 2.754, 5.512], [8.298, 6.006, 1.511], [1.444, 4.844, 5.32], [3.51, 2.741, 8.708]], "Zr": [[9.854, 8.096, 9.579], [9.107, 6.12, 4.701], [7.695, 8.64, 7.07], [4.087, 6.241, 7.268], [6.008, 7.875, 9.902], [0.718, 2.34, 10.543], [5.566, 7.803, 2.446], [10.496, 10.564, 4.373]]}}, "run_times": ["melt and quench on the learned potential PET-MAD-S 1.6 (with VASP's single points, to correct its pressure), 6 runs (98 to 102 atoms): 9,769 to 10,249 s each on 4 vCPUs (AMD EPYC).", "r²SCAN+rVV10 relaxation in VASP, 6 runs (98 to 102 atoms): 482 to 7,621 s each on 16 vCPUs (AMD EPYC, Intel Xeon).", "r²SCAN response to a field in VASP, 4 runs (98 to 102 atoms): 2,247 to 4,502 s each on 16 vCPUs (AMD EPYC, Intel Xeon).", "r²SCAN response to a field in VASP (again, by damped steps, as the Born charges had missed their sum rule), 2 runs (101 to 102 atoms): 3,663 to 4,985 s each on 16 vCPUs (AMD EPYC, Intel Xeon).", "r²SCAN+rVV10 force constants in VASP, 4 runs (98 to 102 atoms): 994 to 2,280 s each on 16 vCPUs (AMD EPYC).", "r²SCAN+rVV10 elastic constants in VASP, 6 runs (98 to 102 atoms): 1,366 to 1,941 s each on 16 vCPUs (AMD EPYC, Intel Xeon).", "HSE06 levels in VASP, 4 runs (98 to 102 atoms): 272 to 434 s each on 16 vCPUs (AMD EPYC, Intel Xeon).", "r²SCAN optical spectrum in VASP, 4 runs (98 to 102 atoms): 771 to 1,251 s each on 16 vCPUs (AMD EPYC, Intel Xeon)."]}